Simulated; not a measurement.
{"formula": "Cs4H2IBr", "space_group": "P2/m", "property": "band gap", "method": {"name": "HSE06, without phonons or spin–orbit coupling, but for the values that name the coupling", "program": "dft", "known_error": "In our tests on 150 semiconductors to which it gave 1 to 4 eV, HSE06 missed the measured gap by 0.3 eV on average, and was up to about 1 eV too narrow in ionic ones."}, "notes": ["The change that spin–orbit coupling makes to the gap is from HSE06 made self-consistent with it.", "Coordinates of k are in the reciprocal axes of the conventional cell."], "values": {"band_gap_eV": 3.94, "gap_type": "indirect", "valence_top_at": "zone-boundary point k = (0.5, 0.5, 0)", "conduction_bottom_at": "zone-boundary point k = (0, 0, 0.5)", "least_direct_gap_eV": 4.0, "least_direct_gap_at": "zone-boundary point k = (0, 0, 0.5)", "band_gap_with_spin_orbit_eV": 3.93, "least_direct_gap_with_spin_orbit_eV": 3.99}, "structure": {"cell": {"a": 8.401, "b": 4.847, "c": 8.527, "beta": 109.17}, "sites": [["Cs", "2m", 0.2761, 0, 0.7978], ["Cs", "2n", 0.2469, 0.5, 0.2102], ["H", "1a", 0, 0, 0], ["H", "1e", 0.5, 0.5, 0], ["I", "1f", 0, 0.5, 0.5], ["Br", "1g", 0.5, 0, 0.5]], "relaxed_in": "r²SCAN+rVV10", "starting_structure": "a calculated one from the Alexandria database"}, "ground_state": {"method": "r²SCAN+rVV10", "program": "dft", "energy_above_hull_meV_per_atom": 53, "band_gap_eV": 3.25, "band_gap_with_spin_orbit_eV": 3.25, "magnetic_order": "none"}, "run_times": {"this_property": ["HSE06 single point with band energies, 2 runs (8 atoms, bands at 2 k-points): 5 s (16 k-points) and 5 s (12 k-points) on 16 vCPUs (AMD EPYC).", "HSE06+SOC single point with band energies (8 atoms, 12 k-points, bands at 2 k-points): 42 s on 16 vCPUs (Intel Xeon).", "Together these used 14 vCPU-minutes."]}}